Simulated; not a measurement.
{"formula": "Cs3MnF7", "space_group": "P4/mbm", "property": "surface energy and band edges", "of": {"face": "(1 1 0)", "termination": "half a plane of Cs2F2, with Cs at 0.69 Å beneath it as cut"}, "method": {"name": "r²SCAN+U (U = 1.7 eV on Mn) on a slab, with HSE06 for the band edges that are marked so", "program": "dft", "known_error": "Magnets with a gap are untested, and on ten faces of other crystals ionisation energies were on average 0.8 eV too low in r²SCAN and 0.4 eV off in HSE06, and up to 1.7 and 1.1 too low. No slab in those tests had a U."}, "notes": ["The slab was started in the crystal's magnetic order, and no other was tried at the face.", "The band edges are the crystal's own, and leave out the face's states in the gap.", "The moments are sizes, for each element's outermost atoms, however deep those lie. Each is within a sphere whose radius is about 0.4 of its atom's shortest bond, so a change in that bond at the face changes the value by that alone.", "The cut leaves half of one plane on each side, and a face that ends in a whole plane can have very different values.", "The cut breaks 27.2 Cs–F (2.99 to 3.63 Å) bonds per nm², for the two new faces together.", "With a U, the d or f electrons at a face may have several states, and no other was sought.", "The slab is bare and stoichiometric. A learned potential (PET-OMat) chose its cut and starting positions, from which r²SCAN+U relaxed it, with its middle held. A reconstruction may have been missed.", "The remaining notes are on the crystal's structure and ground state.", "In our tests on five chlorides and bromides, the gap in r²SCAN with a U was up to 1.5 eV too narrow. We have tested no fluoride, whose gap may be several eV too narrow.", "r²SCAN+U can choose the wrong magnetic order, or give one to a crystal that really has none."], "caution": "The crystal's structure or ground state is in some doubt; see the notes after the results.", "structure": {"cell": {"a": 8.337, "c": 6.24}, "sites": [["Cs", "2a", 0, 0, 0], ["Cs", "4h", 0.1914, 0.6914, 0.5], ["Mn", "2d", 0, 0.5, 0], ["F", "2b", 0, 0, 0.5], ["F", "4g", 0.1537, 0.6537, 0], ["F", "8k", 0.3919, 0.8919, 0.2072]], "relaxed_in": "r²SCAN+U (U = 1.7 eV on Mn)", "starting_structure": "a measured one from the Crystallography Open Database", "slab": {"atoms": 66, "thickness_A": 17.7, "surface_cell": {"a": 6.24, "b": 11.79, "gamma": 90.0}}}, "values": {"surface_energy_J_per_m2": 0.23, "ionisation_energy_eV": 5.93, "electron_affinity_eV": 3.33, "ionisation_energy_hse06_eV": 6.95, "electron_affinity_hse06_eV": 2.92, "gap_at_face_eV": 2.47, "filled_surface_states_above_valence_top_eV": 0.13, "tensile_surface_stress_averaged_over_directions_N_per_m": 0.1, "outer_atoms_move_out_from_slab_middle_A": {"Cs": -0.38, "F": -0.3}, "moment_within_spheres_of_topmost_atoms_μB": {"Mn": 2.5}, "their_moment_within_spheres_in_the_crystal_μB": {"Mn": 2.5}}, "ground_state": {"method": "r²SCAN+U", "program": "dft", "energy_above_hull_meV_per_atom": 0, "magnetic_order": "ferromagnetic", "kind_of_order_is_decided_in_this_method": false}, "notes_on_the_results": {"notes": ["The remaining notes are on the crystal's structure and ground state.", "The magnetic order is undecided, since the lowest states are too close to rank with confidence."]}, "run_times": {"this_property": ["The learned potential PET-OMat, first guess at the structure, which DFT may not use (22 atoms): 11 s on 4 vCPUs (AMD EPYC).", "The learned potential PET-OMat, screening and relaxations of candidate slabs, 4 runs: from 1.8 min (at most 96 atoms, 1 face) to 7.4 min (at most 96 atoms, 12 faces) on 16 vCPUs, summing to 15 min.", "r²SCAN+U relaxation in a fixed cell, 6 runs (spin-polarised, cell with vacuum): from 56 s (44 atoms, 6 k-points, 5 steps) to 3.0 min (110 atoms, 4 k-points, 6 steps) on 16 vCPUs, summing to 11 min.", "r²SCAN+U single point, 9 runs (spin-polarised, cell with vacuum): from 20 s (44 atoms, 4 k-points) to 3.0 min (110 atoms, 6 k-points) on 16 vCPUs (AMD EPYC), summing to 11 min.", "r²SCAN+U single point, 3 runs (22 atoms, spin-polarised): from 18 s (36 k-points) to 28 s (40 k-points) on 4 vCPUs (AMD EPYC), summing to 68 s.", "r²SCAN+U single point with band energies, 3 runs (spin-polarised, cell with vacuum): from 2.1 min (66 atoms, 12 k-points, bands at 16 k-points) to 6.6 min (110 atoms, 6 k-points, bands at 17 k-points) on 16 vCPUs (AMD EPYC), summing to 11 min.", "r²SCAN+U single point with band energies (22 atoms, 16 k-points, bands at 1 k-point, spin-polarised): 18 s on 4 vCPUs (AMD EPYC).", "HSE06 single point (22 atoms, 16 k-points, spin-polarised): 40 s on 16 vCPUs (AMD EPYC).", "HSE06 single point, 2 runs (44 atoms, 4 k-points, spin-polarised, cell with vacuum): 87 s to 2.0 min each on 16 vCPUs (AMD EPYC).", "Together these used 14 vCPU-hours.", "These runs were for 3 cuts of its faces together."]}}